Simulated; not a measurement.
{"formula": "Co9S8", "space_group": "Fm-3m", "property": "surface energy and work function", "of": {"face": "(1 1 1)", "termination": "half a plane of Co, with Co at 0.68 Å and 4 S at 1.36 Å beneath it as cut"}, "method": {"name": "r²SCAN on a slab", "program": "dft"}, "notes": ["The cut leaves half of one plane on each side, and a face that ends in a whole plane can have very different values.", "The cut breaks 12.2 Co–S (2.08 to 2.32 Å) bonds per nm², for the two new faces together.", "The slab is bare and stoichiometric. A learned potential (PET-OMat) chose its cut and starting positions, from which r²SCAN relaxed it.", "The remaining notes are on the crystal's structure and ground state.", "r²SCAN puts the magnetic metals Cr, Fe and Co too low in energy beside many of their compounds, so this crystal's energy above the hull may be too high."], "caution": "Some of these results are doubtful; see the notes after them.", "values": {"surface_energy_J_per_m2": null, "work_function_eV": null}, "structure": {"cell": {"a": 9.724}, "sites": [["Co", "4a", 0, 0, 0], ["Co", "32f", 0.3738, 0.3738, 0.3738], ["S", "8c", 0.25, 0.25, 0.25], ["S", "24e", 0.2387, 0, 0]], "relaxed_in": "r²SCAN", "starting_structure": "a measured one from the Crystallography Open Database", "slab": {"atoms": 68, "thickness_A": 11.2, "surface_cell": {"a": 6.88, "b": 11.91, "gamma": 90.0}}}, "ground_state": {"method": "r²SCAN", "program": "dft", "energy_above_hull_meV_per_atom": 50, "magnetic_order": "antiferromagnetic", "kind_of_order_is_decided_in_this_method": false}, "notes_on_the_results": {"notes": ["The slab, or the cell that it's set against, may not have kept the crystal's state of spins and orbitals. So its figures are unreliable, and none is given as a value.", "The remaining notes are on the crystal's structure and ground state.", "Its volume ends 6% smaller than in the measured structure from which it began, which is beyond the usual error.", "An atom of Co has a shortest bond of 2.32 Å, against 2.48 in the starting structure. So it may have ended in a lower spin state than the real crystal's, and then the structure, moments and gap aren't the real one's.", "Learned potentials relaxed some other structures of this formula and put them higher, and DFT didn't calculate them, so one may still be lower.", "The magnetic order is undecided, since the lowest states are too close to rank with confidence. DFT often gives a metal weak moments that the real one lacks, so this one's may not be real."], "on_the_method": {"known_error": "None applies, since it gives no value."}}, "run_times": {"this_property": ["The learned potential PET-OMat, first guess at the structure, which DFT may not use (17 atoms): 8 s on 4 vCPUs (Intel Xeon).", "The learned potential PET-OMat, screening and relaxations of candidate slabs, 4 runs: from 50 s (at most 96 atoms, 1 face) to 4.0 min (at most 96 atoms, 6 faces) on 16 vCPUs (AMD EPYC), summing to 8.4 min.", "r²SCAN relaxation in a fixed cell, 4 runs (spin-polarised, cell with vacuum): from 3.9 min (34 atoms, 36 k-points, 10 steps) to 28 min (68 atoms, 24 k-points, 12 steps) on 16 vCPUs (AMD EPYC), summing to 65 min.", "r²SCAN single point, 8 runs (spin-polarised): from 2.0 min (17 atoms, 896 k-points) to 11 min (34 atoms, 480 k-points) on 16 vCPUs (AMD EPYC), summing to 41 min.", "Together these used 31 vCPU-hours.", "These runs were for 4 cuts of its faces together."]}}